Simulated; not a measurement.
{"formula": "CePO4", "space_group": "P2_1/c", "property": "relaxed structure and ground state", "method": {"name": "vdW-DF-cx", "program": "VASP 6.6.1", "in_general": "The crystal is relaxed with density functional theory in VASP, a plane-wave PAW code, using vdW-DF-cx, a nonlocal van der Waals functional, with spin. DFT starts from a learned potential's guess (PET-MAD or PET-OMat) where that lies near the starting structure, and from the starting structure too where the guess goes far. A few collinear magnetic orders are tried wherever a moment survives, and the relaxation keeps the starting symmetry unless such an order lowers it. All this is at 0 K, for perfectly ordered crystals, without zero-point energy, spin–orbit coupling or a Hubbard U. VASP gives the energies, forces and stresses, and our own optimiser moves the atoms and the cell, with the stress corrected for the finite cutoff.", "caveats": ["A partly filled f shell can have several states, which VASP didn't search, so this one may not be the lowest. We haven't tested this functional against measurements on such crystals.", "The ground state's runs didn't search the filling of the open d or f shell, so a state of lower energy, perhaps with a gap, may have been missed."]}, "notes": ["Ce's 4f electrons are in the valence. Functionals often place such levels poorly, and we haven't tested vdW-DF-cx on them.", "A partly filled f shell can have several states, which VASP didn't search, so this one may not be the lowest. We haven't tested this functional against measurements on such crystals."], "caution": "Some of these results are doubtful; see the notes after them.", "structure": {"cell": {"a": 6.449, "b": 7.011, "c": 8.196, "beta": 126.41}, "sites": [["Ce", "4e", 0.1804, 0.1589, 0.2829], ["P", "4e", 0.3091, 0.6641, 0.195], ["O", "4e", 0.1155, 0.6662, 0.6171], ["O", "4e", 0.1937, 0.5058, 0.2507], ["O", "4e", 0.3325, 0.6076, 0.0235], ["O", "4e", 0.4121, 0.2145, 0.1264]], "relaxed_in": "vdW-DF-cx", "starting_structure": "a measured one from the Crystallography Open Database", "before_relaxation": {"space_group": "P2_1/c", "cell": {"a": 6.465, "b": 7.016, "c": 8.215, "beta": 126.52}, "sites": [["Ce", "4e", 0.1817, 0.1591, 0.2818], ["P", "4e", 0.3077, 0.6635, 0.1953], ["O", "4e", 0.1171, 0.668, 0.6189], ["O", "4e", 0.195, 0.5055, 0.2492], ["O", "4e", 0.3297, 0.6054, 0.0255], ["O", "4e", 0.416, 0.2164, 0.1268]]}}, "values": {"volume_Å3_per_atom": 12.43, "density_g_per_cm3": 5.24, "formation_energy_eV_per_atom": -3.005, "band_gap_eV": 0.09, "least_direct_gap_eV": 0.09, "magnetic_order": "ferromagnetic", "net_spin_moment_μB_per_formula_unit": 1.0, "largest_atomic_spin_moment_μB": 0.94}, "measured": ["Measured at an unlisted temperature: a = 6.465 Å, b = 7.016 Å, c = 8.215 Å and β = 126.52° (Ni et al., American Mineralogist 80, 21, 1995; COD 9001648). The relaxed volume is 0.4% smaller. In the measured cell, the relaxed fractional coordinates put every atom within 0.04 Å of its measured place."], "notes_on_the_results": {"notes": ["Relaxed CePO₄: space group P2_1/c, 24 atoms in the primitive cell, 12.43 Å³ per atom, 5.24 g/cm³", "Neighbours: Ce has 9 O at 2.44 to 2.77 Å [1 more O at 3.17 Å]. P has 4 O (1 at 1.54, 2 at 1.55 and 1 at 1.56 Å). O1 has 1 P at 1.56 Å and 3 Ce (1 at 2.56, 1 at 2.64 and 1 at 2.77 Å). O2 has 1 P at 1.55 Å and 2 Ce at 2.45 and 2.50 Å. O3 has 1 P at 1.55 Å and 2 Ce at 2.46 and 2.57 Å. O4 has 1 P at 1.54 Å and 2 Ce at 2.44 and 2.51 Å.", "Formation energy: −3.005 eV per atom, from fcc Ce (space group Fm-3m), black P (space group Cmce; measured enthalpies usually start from red P or else from white P, which lies higher) and O₂ molecules.", "Magnetism: undecided, since the lowest states are too close to rank with confidence. One has opposed spins and no net moment, and the results here are for another, which is ferromagnetic, with a net moment of 1.00 μB per formula unit (μ₀M = 0.156 T). The moments within atomic spheres, whose radii are about 0.4 of each atom's shortest bond and so grow with it, are Ce 0.94 μB.", "This is the lowest state found from seven collinear starts. On the structure relaxed from parallel spins, rougher runs with fewer k-points give the states these energies in meV per Ce, by the share of Ce–Ce pairs that are opposed: parallel, 0; none at 4.06 Å, all at 4.15 Å, all at 4.29 Å and all at 5.35 Å, +1.5; none at 4.06 Å, none at 4.15 Å, all at 4.29 Å and none at 5.35 Å, +1.7; all at 4.06 Å, none at 4.15 Å, all at 4.29 Å and all at 5.35 Å, +4.0. With the full k-points, and relaxed only where that promised a gain, the best other state lies 1.4 meV per Ce higher. The list leaves out further states, from +4.9 up.", "Band gap (vdW-DF-cx): 0.09 eV, direct, at the zone-boundary point k = (0.5, 0, 0). Both edges belong to the majority spin. Here k is in the reciprocal axes of the conventional cell."]}, "run_times": {"this_calculation": ["The learned potential PET-MAD, first guess at the structure, which DFT may not use (24 atoms): 14 s on 4 vCPUs (AMD EPYC).", "VASP, vdW-DF-cx single point, 10 runs: from 92 s (24 atoms, 48 k-points, light settings) to 18 min (48 atoms, 24 k-points, spin-polarised, light settings) on 32 vCPUs, summing to 78 min.", "The learned potential PET-OMat, finite-difference Hessian to precondition DFT's relaxation, 2 runs (24 atoms): 13 to 14 s each on 4 vCPUs (AMD EPYC).", "VASP, vdW-DF-cx relaxation, 2 runs (24 atoms, spin-polarised, 3 steps): 9.8 min (36 k-points) and 16 min (72 k-points) on 32 vCPUs (Intel Xeon).", "VASP, vdW-DF-cx single point with band energies (24 atoms, 150 k-points, bands at 137 k-points, spin-polarised): 22 min on 32 vCPUs (AMD EPYC).", "Together these used 67 vCPU-hours."]}}